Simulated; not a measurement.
{"formula": "Bi3GaS6", "space_group": "Cmc2_1", "property": "point defect", "of": {"defect": "Ga vacancy"}, "method": {"name": "r²SCAN+rVV10 supercell at one k-point, searched from several starting structures in PBEsol, corrected for its size, and set against HSE06's band edges", "program": "VASP 6.6.1, with our DFT code for the band edges and the permittivity, and pydefect 0.10.1 for the correction"}, "notes": ["Charges from +3 to −3 were calculated, in a supercell of 60 atoms whose images lie 10.9 Å apart. There, at one mean-value k-point, away from Γ, VASP relaxed 44 defect structures with PBEsol, and then, with r²SCAN+rVV10, the best at each charge that the defect held. A relaxation stops, often at its first step in the second functional, once it is predicted to gain under 4 meV more in the first or 8 meV in the second, and that gain is counted. One that runs out of steps may have up to 50 meV left. The size correction (after Kumagai and Oba) uses a static permittivity of 40 to 90 by axis.", "At a charge of −1 or above, the vacancy's holes can bond the anions around it in many ways. So further starting structures brought those anions together, or moved one towards the empty site. The most promising new structures, if any, were also relaxed in r²SCAN+rVV10, and count where it finds them clearly lower. A still lower one isn't ruled out.", "Only the nearest neighbours are listed, so longer bonds may be left out.", "The remaining notes are on the crystal's structure and ground state.", "Without spin–orbit coupling, the gap in r²SCAN+rVV10 of a compound of Pb, Bi or Po can be far wider than the real one, as it is in PbTe and Bi₂Te₃.", "With spin–orbit coupling a gap in r²SCAN+rVV10 is usually too narrow, so it needn't be nearer the real one than the gap without."], "caution": "Some of these results are doubtful; see the notes after them.", "structure": {"cell": {"a": 10.984, "b": 13.597, "c": 6.538}, "sites": [["Bi", "4a", 0, 0.1019, 0], ["Bi", "8b", 0.1861, 0.3959, 0.0706], ["Ga", "4a", 0, 0.3022, 0.6146], ["S", "4a", 0, 0.2798, 0.2744], ["S", "4a", 0, 0.4553, 0.7572], ["S", "8b", 0.1608, 0.028, 0.2877], ["S", "8b", 0.1639, 0.2353, 0.7826]], "relaxed_in": "r²SCAN+rVV10", "starting_structure": "a calculated one from the Alexandria database"}, "values": {"host_band_gap_eV": 2.14, "stable_charges": [3, 1, -1, -3], "further_charges_may_be_stable": true, "transition_levels": [{"charges": "+3/+1", "above_valence_band_eV": 1.0, "below_conduction_band_eV": 1.14}, {"charges": "+1/-1", "above_valence_band_eV": 1.14, "below_conduction_band_eV": 1.0}, {"charges": "-1/-3", "above_valence_band_eV": 1.25, "below_conduction_band_eV": 0.89}], "formation_energy_with_fermi_level_at_valence_band_top_eV": {"+3": -1.91, "+2": -0.57, "+1": 0.09, "0": 2.22, "-1": 2.37, "-2": 4.09, "-3": 4.86}, "formation_energy_with_fermi_level_in_mid_gap_eV": 1.16, "growth_for_these_energies": {"favours_the_defect": "most", "chemical_potentials_from_elements_at_0_K_eV": {"Ga": -2.04}, "in_equilibrium_with": ["the phases into which the crystal would decompose, in its place", "elemental S", "solid Ga₂S₃ from the Materials Project"]}, "opposite_growth": {"chemical_potentials_from_elements_at_0_K_eV": {"Ga": -1.47}, "in_equilibrium_with": ["the phases into which the crystal would decompose, in its place", "solid Bi₂S₃ from the Materials Project", "solid Ga₂S₃ from the Materials Project", "solid BiGa₂S₄ from the Materials Project"], "adds_to_formation_energy_eV": 0.57}, "capture_of_a_carrier": {"charge_before": 2, "captures": "hole", "zero_phonon_line_eV": 1.34, "relaxation_energy_eV": null, "mean_phonon_energy_meV": null, "huang_rhys_factor": null, "classical_barrier_to_nonradiative_capture_eV": null, "emission_peak_if_radiative_eV": null, "emission_width_at_300_K_eV": null}}, "ground_state": {"method": "r²SCAN+rVV10", "program": "our DFT code", "energy_above_hull_meV_per_atom": 34, "magnetic_order": "none"}, "notes_on_the_results": {"notes": ["Aligned by the mean electrostatic potential, HSE06's valence-band top lies 0.29 eV below r²SCAN+rVV10's, and its conduction-band bottom 0.14 eV above r²SCAN+rVV10's, whose gap is 1.71 eV with the supercell's settings. These values leave out spin–orbit coupling, which narrows the ground state's gap by 0.51 eV. Unless it is said below, a deep level stays put while those edges move, so its depth changes by that edge's shift.", "The level (+3/+1) takes more than one electron at once (negative U), and there the charge +2 lies 0.34 eV higher. The level (+1/−1) takes more than one electron at once (negative U), and there the charge 0 lies 1.00 eV higher. The level (−1/−3) takes more than one electron at once (negative U), and there the charge −2 lies 0.47 eV higher.", "At a charge of −3, its 4 nearest S (at first 2.24 to 2.30 Å away) move by under 0.05 Å on average. At a charge of −1, its 4 nearest S (at first 2.24 to 2.30 Å away) move by up to 0.7 Å outwards and 0.2 Å inwards, and two S have formed a bond of 2.10 Å. At a charge of +1, one S atom nearby moves 2.3 Å, into the empty site, and then has 2 S at 2.06 Å. At a charge of +3, one S atom nearby moves 1.9 Å towards the site, and then has 2 S at 2.05 Å, while one other S atom moves 1.8 Å towards the site, and 4 atoms have between them formed 3 S–S bonds of 2.05 Å.", "These energies put the crystal 34 meV per atom above its competing phases of other formulas, so it is taken as level with them, which narrows the chemical potentials' range or fixes them.", "At a charge of +2 the defect can capture a hole from the valence-band top, which frees 1.34 eV. The energy that the atoms then give to phonons is uncertain, since before they move the captured carrier may lie partly in a band, so it isn't given, and nor is what follows from it. Any error in HSE06's gap passes into these energies. This capture is at the level (+3/+2), 1.34 eV above the valence-band top and 0.80 eV below the conduction-band bottom. That isn't among the levels above, since the state at a charge of +2 misses being stable by 0.34 eV where it comes nearest. In that state, with one unpaired electron and 58% of the atoms' spin on two S, one S atom nearby moves 2.4 Å, into the empty site, and then has 2 S at 2.01 Å.", "With the Fermi level at the valence-band top, S on Ga's site and a distant vacancy of S together cost 1.5 eV less, so there this vacancy may turn into such a pair.", "With the Fermi level less than 0.64 eV above the valence-band top, or less than 0.52 eV below the conduction-band bottom, its energy is below zero, so it would form until it had pushed the Fermi level back.", "The charge −1 is stable by only 0.11 eV, which is within this method's error, so it may not be stable at all."], "on_the_method": {"known_error": "This sort of defect wasn't checked systematically, but donors' levels deeper than 0.1 eV were 0.4 eV from measured ones on average, and anion vacancies' 0.6 eV; formation energies were 0.5 eV off for Schottky and Frenkel pairs, nearly all in halides, and a like calculation of neutral oxygen vacancies was 0.8 eV off."}}, "run_times": {"this_property": ["Our DFT code, r²SCAN single point, 2 runs (20 atoms): 16 s (24 k-points) and 53 s (90 k-points) on 4 vCPUs (AMD EPYC).", "Our DFT code, r²SCAN single point with band energies, 2 runs (20 atoms, 24 k-points): 20 s (bands at 36 k-points) and 21 s (bands at 50 k-points) on 16 vCPUs (AMD EPYC).", "Our DFT code, r²SCAN single point with band energies (20 atoms, 24 k-points, bands at 7 k-points): 23 s on 4 vCPUs (AMD EPYC).", "Our DFT code, HSE06 single point with band energies (20 atoms, 36 k-points, bands at 6 k-points): 2.6 min on 32 vCPUs (Intel Xeon).", "Our DFT code, r²SCAN single point with band energies (20 atoms, 54 k-points, bands at 4 k-points): 37 s on 4 vCPUs (Intel Xeon).", "Our DFT code, r²SCAN DFPT Γ-point phonons, permittivity and Born charges with their ground state (20 atoms, 36 k-points, further k-points of its own for the field's response): 2.5 min on 16 vCPUs (Intel Xeon).", "Our DFT code, r²SCAN DFPT Γ-point phonons with their ground state (20 atoms, 120 k-points): 8.0 min on 16 vCPUs (Intel Xeon).", "pydefect, finite-size charge corrections, 60 runs: 1 to 8 s each on 4 vCPUs, summing to 2.3 min.", "Its runs, timed or not, include those on the perfect crystal, and any on an element, but not those behind its hull of competing phases."]}}